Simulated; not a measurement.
{"formula": "Mg2Cu4Au3", "space_group": "C2/m", "property": "electric field gradients and quadrupole couplings", "method": {"name": "r²SCAN", "program": "dft", "known_error": "These runs use's own PAW data, which differ from the ground state's."}, "notes": ["The gradients are for atoms at rest. Vzz is the tensor's principal value of largest size. A coupling is the size of eQVzz/h, for the isotope's tabulated quadrupole moment Q (Stone, IAEA, INDC(NDS)-0833, 2021). A site's number counts its element's sites in the structure's order.", "Spin–orbit coupling is left out, which can move the gradients at and beside Au. In our tests it moved some heavy elements' by next to nothing, and Bi's in Bi₂Se₃ by over half.", "At Mg, Cu1 and Cu2, a coarser mesh of k-points may change the gradient by up to a quarter, or by 0.04 × 10²¹ V/m² where it is small."], "values": {"sites": {"Mg": {"Vzz_1e21_V_per_m2": 0.69, "asymmetry": 0.11, "isotope": "25Mg", "quadrupole_coupling_size_MHz": 3.32, "highest_NQR_line_MHz": 0.994}, "Cu1": {"Vzz_1e21_V_per_m2": 0.88, "asymmetry": 0.79, "isotope": "63Cu", "quadrupole_coupling_size_MHz": 4.71, "highest_NQR_line_MHz": 2.59}, "Cu2": {"Vzz_1e21_V_per_m2": 0.45, "asymmetry": 0.72, "isotope": "63Cu", "quadrupole_coupling_size_MHz": 2.38, "highest_NQR_line_MHz": 1.29}, "Au1": {"Vzz_1e21_V_per_m2": -16.2, "asymmetry": 0.27, "Vzz_axis": "at 45° to its shortest bond (to Cu)", "isotope": "197Au", "quadrupole_coupling_size_MHz": 215, "highest_NQR_line_MHz": 109}, "Au2": {"Vzz_1e21_V_per_m2": -8.28, "asymmetry": 0.25, "Vzz_axis": "at 60° to its shortest bond (to Cu)", "isotope": "197Au", "quadrupole_coupling_size_MHz": 110, "highest_NQR_line_MHz": 55.3}}}, "structure": {"cell": {"a": 8.739, "b": 3.908, "c": 8.205, "beta": 108.74}, "sites": [["Mg", "4i", 0.3368, 0, 0.7784], ["Cu", "4i", 0.0055, 0, 0.6691], ["Cu", "4i", 0.3306, 0, 0.1044], ["Au", "2a", 0, 0, 0], ["Au", "4i", 0.333, 0, 0.432]], "relaxed_in": "r²SCAN", "starting_structure": "a calculated one from the Alexandria database"}, "ground_state": {"method": "r²SCAN", "program": "dft", "energy_above_hull_meV_per_atom": 78, "magnetic_order": "none"}, "notes_on_the_results": {"notes": ["By Löwdin's projections in the DFT code, Au1's d orbitals hold 9.78 electrons, and dxy + dx²−y² − (dxz + dyz)/2 − dz² is +0.02, with z along the axis of Vzz; Au2's d orbitals hold 9.78 electrons, and dxy + dx²−y² − (dxz + dyz)/2 − dz² is +0.01, with z along the axis of Vzz. These counts move charge from anions to cations, so they compare only between sites with like neighbours, and to about 0.03 electron. A positive imbalance makes Vzz more positive, but uneven p orbitals, which aren't counted, often outweigh it.", "The gradient at Au1 and Au2 is less sure than the known error says. Those of linear gold(I) were 11 to 38% too small, and those of square-planar gold(III) up to 1.9 mm/s off, most of all where the measured one is near zero."]}, "run_times": {"this_property": ["r²SCAN single point with electric field gradients (9 atoms, 3,267 k-points): 82 s on 16 vCPUs (Intel Xeon).", "r²SCAN single point with electric field gradients on a coarser k-mesh as a check (9 atoms, 1,512 k-points): 2.6 min on 4 vCPUs (Intel Xeon).", "r²SCAN single point (9 atoms, 675 k-points): 19 s on 16 vCPUs (AMD EPYC).", "Together these used 37 vCPU-minutes."]}}